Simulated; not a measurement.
{"formula": "GdCoC2", "space_group": "Amm2", "property": "optical response and colour of a metal", "method": {"name": "r²SCAN", "program": "dft", "known_error": "In our tests on 21 metals, its reflectance near 633 nm missed the measured one by 4 percentage points in the median, but by 19 to 28 in copper, TiN and AuAl₂, and in an earlier test by 38 in VN."}, "notes": ["The spectrum is that of independent particles, without local fields or spin–orbit coupling. The free electrons' damping isn't calculated, but taken as 0.1 eV. The transitions between bands are smeared by 0.1 eV, and their lifetimes, which would smooth peaks and dips, are left out.", "A reflectance is a flat surface's at normal incidence, and the colour is that of its mirror reflection in daylight. They and ε are means over polarisations. The film is free-standing and has that mean ε, and the sunlight is AM1.5G. The sphere is far smaller than the wavelength, and a value for a range is a mean over photon energy. The dip is the lowest clear local minimum from 390 to 750 nm, and its place is only rough.", "These are the figures of the magnetic order that is given, and can change much with that order. The plasma energy and colour can be far off if the moments are false. r²SCAN misplaces the f levels of Gd, so the transitions from or to them are unreliable.", "The lowest plasmon is taken as the first energy at which ε₁ rises through zero with an ε₂ under 2, or under 5 if that zero is sharp. The strongest peak of energy loss can lie far higher. Over 8 eV ε₁ often grazes zero, so the plasmon can be many eV wide, and another zero could have counted. Its energy hasn't been tested against measurement.", "The remaining notes are on the crystal's structure and ground state.", "The crystal lies 14 meV per atom above another structure of this formula, one built by analogy with a form of SmCoC₂, in space group Cc.", "A real form can lie above another if it is made at high pressure or temperature. DFT can also misrank two forms, as r²SCAN puts rutile above anatase, and hcp Co above bcc.", "r²SCAN puts the magnetic metals Cr, Fe and Co too low in energy beside many of their compounds, so one that has been made can seem unstable, most of all where that element is among its competing phases.", "r²SCAN can choose the wrong magnetic order in a metal."], "caution": "The crystal's structure or ground state is in some doubt; see the notes after the results.", "structure": {"cell": {"a": 3.645, "b": 4.481, "c": 5.994}, "sites": [["Gd", "2a", 0, 0, 0], ["Co", "2b", 0.5, 0, 0.3851], ["C", "4e", 0.5, 0.1534, 0.6924]], "relaxed_in": "r²SCAN", "starting_structure": "a calculated one from the Materials Project"}, "values": {"unscreened_plasma_energy_of_free_electrons_eV": 2.02, "least_unscreened_plasma_energy_over_polarisations_eV": 1.85, "polarisation_of_plasmon_and_onset": "along a", "lowest_plasmon_eV": 16.26, "interband_onset_eV": null, "reflectance_percent": {"450 nm": 43, "550 nm": 40, "633 nm": 37, "650 nm": 37}, "permittivity_at_633_nm": {"ε1": 7.0, "ε2": 13}, "dip_in_reflectance": {"wavelength_nm": 610, "reflectance_percent": 37}, "interband_ε2": {"0.5 eV": 9.1, "0.75 eV": 15, "1 eV": 16, "1.25 eV": 17, "1.5 eV": 17, "2 eV": 12, "3 eV": 12, "5 eV": 6.9}, "colour_CIELAB": {"L*": 69, "a*": -2, "b*": -4, "C*": 4}, "sunlight_absorbed_by_an_opaque_piece_percent": 56, "daylight_through_a_10_nm_film_percent": 33, "width_of_hyperbolic_range_eV": 0.0, "absorption_of_a_small_sphere_in_water_um2_per_um3": {"400 to 700 nm": 13, "700 to 1350 nm": 6.6}, "mean_interband_ε2_from_800_to_2500_nm": 16}, "ground_state": {"method": "r²SCAN", "program": "dft", "energy_above_hull_meV_per_atom": 14, "magnetic_order": "ferromagnetic", "kind_of_order_is_decided_in_this_method": false}, "notes_on_the_results": {"notes": ["The free electrons' plasma energy is 2.02 eV (2.2 along a, 1.8 along b and 2.0 along c). The plasmon is given for light polarised along a, where the crystal conducts best. That polarisation's ε₁ first rises through zero at 0.42 eV, but with an ε₂ of 18 that is too damped to count as a plasmon. The lowest zero that is sharp, or has little loss, is the plasmon at 16.26 eV.", "Up to 8 eV, the mean ε₂ of the transitions between bands has a local peak of 17 at 1.2 eV. For light polarised along a, the ε₂ of the transitions between bands is already over 1 at 0.3 eV, the lowest energy that is looked at, so no onset is given. A clear window, in which it stays under 1 just above the plasmon, is looked for only where the plasmon lies under 5 eV.", "At 633 nm, by axis, ε is 3.9 + 3.8i along a, 9.7 + 21i along b and 7.5 + 13i along c. Depending on the polarisation, it reflects 20% along a, 50% along b and 41% along c, a contrast of 30 points.", "Between 0.5 and 5 eV, a small sphere of it in water absorbs with its most prominent peak at 1.62 eV, where its cross-section for each volume is 12 μm² per μm³ and ε is −1.1 + 5.8i for the polarisation that absorbs most. By 5 eV that cross-section has risen further, to 43. The sphere's plasmon needs ε₁ near −3.5 and a small ε₂.", "From 1.13 eV to 1.67 eV, ε₁ is negative for one polarisation and positive for another, and that is the widest of several such stretches. But to count as hyperbolic it has to be larger in size than ε₂ in both, and no such range is 0.05 eV wide. Within that stretch it comes nearest at 1.48 eV, where ε is −4.1 + 9.1i along a, 21 + 20i along b and 10 + 23i along c.", "The remaining notes are on the crystal's structure and ground state.", "The magnetic order is undecided, since the lowest states are too close to rank with confidence."]}, "run_times": {"this_property": ["r²SCAN single point with independent-particle optics (4 atoms, 4,320 k-points, 34 empty bands, spin-polarised): 14 min on 16 vCPUs (AMD EPYC)."]}}